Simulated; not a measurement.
{"formula": "LaAlGe", "space_group": "I4_1md", "property": "vacancy", "of": {"defect": "Ge vacancy", "ends_as": "Al on Ge's site beside a vacancy of Al", "charge": 0}, "method": {"name": "r²SCAN supercell, relaxed in a fixed cell", "program": "dft", "known_error": "In 25 pure metals the vacancy's energy was 0.3 eV from the measured one on average and up to 1.1 eV off; no alloy or metallic compound was checked, and of magnetic compounds only two oxides, whose O vacancies were 0.3 and 0.9 eV too high."}, "notes": ["It is in a supercell of 54 atoms that repeats every 11.9 Å.", "Its cell was run without spin, so no moment was looked for.", "In the compound the chemical potential of Ge is at most its element's, and wherever it is lower, the vacancy costs less by as much."], "caution": "Some of these results are doubtful; see the notes after them.", "values": {"formation_energy_with_its_atom_put_in_its_element_eV": 1.79, "the_same_with_no_atom_moved_eV": 2.62, "element_as": "Ge (space group Fd-3m)", "change_of_net_moment_muB": null}, "structure": {"cell": {"a": 4.377, "c": 14.759}, "sites": [["La", "4a", 0, 0, 0], ["Al", "4a", 0, 0, 0.4167], ["Ge", "4a", 0, 0, 0.5837]], "relaxed_in": "r²SCAN", "starting_structure": "a measured one from the Crystallography Open Database"}, "ground_state": {"method": "r²SCAN", "program": "dft", "energy_above_hull_meV_per_atom": 0, "magnetic_order": "none"}, "notes_on_the_results": {"notes": ["The energy with no atom moved is rough, since it adds the gain by relaxing as found on the relaxation's coarser k-points.", "Relaxing moves the nearest atoms: 3 Al by 0.08 to 2.25 Å inwards. One Al atom moves into the empty site and leaves its own, so the defect is an antisite beside a vacancy of Al. The distances that shorten by 0.4 Å or more, to under 3.6 Å, are 2 Al–La from 5.38 to 3.44 Å and 2 Al–Al from 4.29 to 2.54 Å.", "The final run's finer k-points raised the vacancy's energy by 0.17 eV, which is included. A learned potential (PET-OMat) gave DFT its first guess. It also pushed the atoms around this vacancy to look for other minima, and the lowest that it reached in that way led DFT to the same energy as another starting structure. Also relaxed: the same site from the undistorted crystal, 0.61 eV higher (its largest move is Al's 0.27 Å). That comparison is only on the relaxation's coarser k-points."]}, "run_times": {"this_property": ["The learned potential PET-OMat, relaxations of a supercell with a vacancy (53 atoms, 1 defect position): 42 s on 16 vCPUs (AMD EPYC).", "r²SCAN relaxation in a fixed cell, 4 runs (16 k-points): from 23 s (53 atoms, 5 steps) to 97 s (53 atoms, 9 steps) on 16 vCPUs, summing to 3.6 min.", "r²SCAN single point, 2 runs (6 atoms): 4 s (144 k-points) and 19 s (1,125 k-points) on 4 vCPUs (AMD EPYC).", "r²SCAN single point, 2 runs (53 atoms): 13 s (16 k-points) and 3.0 min (5×5×5 k-mesh) on 16 vCPUs.", "Together these used 2.0 vCPU-hours.", "Its runs, timed or not, include those on the perfect crystal, but not any shared ones behind its element's energy."]}}